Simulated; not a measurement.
{"formula": "C24H26N2O18", "space_group": "P-1", "property": "relaxed structure and formation energy", "method": {"name": "r²SCAN+rVV10", "program": "dft", "known_error": "On molecular and organic crystals with hydrogen in our tests, none with a Hubbard U, it put 14 formation energies 0.1 eV per atom below their measured enthalpies, and made volumes 5% too small, on average. Its competing phases and elements may have used any of our builds. Put on one zero, their energies agreed within 0.13 meV per atom in nine of ten, but about one magnetic run in fifty ended in another state."}, "notes": ["The hull is built from a list of measured and predicted phases of these elements, in the same method. Most of those were relaxed by a learned potential and then loosely by DFT, which in a few left the potential's cell as it was.", "The formation energy leaves out zero-point energy, which matters with so much hydrogen, and in our tests those of compounds rich in N–H bonds lay 0.06 to 0.19 eV per atom below their measured enthalpies.", "The cohesive energy is relative to free atoms, and not to free molecules.", "An organic compound can lie far above the hull and still keep, since its bonds change only over high barriers.", "The groups are judged by their atoms' distances, and leave out bonds to metals.", "A label such as C1 counts that element's sites, in the structure's order.", "The formation energy is relative to graphite, H₂ molecules, O₂ molecules and N₂ molecules.", "Our list of phases has no other structure of this formula, so none was compared.", "In a crystal of molecules, the gap in r²SCAN+rVV10 was typically 35 to 45% narrower than by G₀W₀ in our tests."], "values": {"formation_energy_eV_per_atom": -0.622, "energy_above_hull_meV_per_atom": 139, "cohesive_energy_eV_per_atom": 5.0, "band_gap_eV": 3.17, "gap_is_direct": true, "least_direct_gap_eV": 3.17, "density_g_per_cm3": 1.72, "volume_Å3_per_atom": 8.69, "magnetic_order": "none", "covalent_groups_of_non_metals_per_formula_unit": {"C10H5O8": 2, "C4H12N2": 1, "H2O": 2}, "dimensions_of_bonding": 0, "is_polar": false, "nearest_neighbours_Å": {"H–O": 0.97, "H–N": 1.03, "C–H": 1.08, "C–O": 1.22, "C–C": 1.39}, "neighbours": {"C1, C6, C8 and C11": "2 O at 1.22 to 1.31 Å (120 to 125° apart) and 1 C at 1.48 to 1.51 Å", "C2 and C3": "2 H at 1.09 Å (108° apart), 1 N at 1.49 Å and 1 C at 1.51 Å (N–C–C 110 to 111°)", "C4, C7, C9 and C12": "3 C at 1.39 to 1.51 Å", "C5 and C10": "1 H at 1.08 Å and 2 C at 1.39 to 1.40 Å (C–C–C 122°)", "H1, H2, H4, H6, H7 and H12": "1 C at 1.08 to 1.09 Å", "H3": "1 N at 1.03 Å, facing 1 O at 1.84 Å (N–H···O 142°)", "H5 and H9": "1 O at 1.02 to 1.03 Å, facing 1 O at 1.52 to 1.55 Å (O–H···O 174 to 178°)", "H8": "1 N at 1.06 Å, facing 1 O at 1.65 Å (N–H···O 179°)", "H10 and H11": "1 O at 0.97 to 0.98 Å, facing 1 O at 1.87 to 1.93 Å (O–H···O 165 to 176°)", "H13": "2 O at 1.06 and 1.37 Å (171° apart)", "O1, O4, O5 and O6": "1 C at 1.22 to 1.26 Å", "O2, O3 and O9": "1 H at 1.02 to 1.06 Å and 1 C at 1.29 to 1.31 Å", "O7": "1 C at 1.27 Å and 1 H at 1.37 Å", "O8": "2 H at 0.97 and 0.98 Å (106° apart)", "N": "2 H at 1.03 and 1.06 Å (108° apart) and 2 C at 1.49 Å (C–N–C 111°)"}, "lowest_mixture_of_other_formulas": [{"formula": "H2O", "space_group": "R-3", "share_of_atoms": 0.343, "formation_energy_eV_per_atom": -1.067, "structure_is_from": "the Materials Project"}, {"formula": "NH4HCO3", "space_group": "Pccn", "share_of_atoms": 0.286, "formation_energy_eV_per_atom": -0.965, "structure_is_from": "the Materials Project"}, {"formula": "C", "share_of_atoms": 0.286}, {"formula": "CO2", "space_group": "Pa-3", "share_of_atoms": 0.086, "formation_energy_eV_per_atom": -1.384, "structure_is_from": "the Materials Project"}], "energy_above_that_mixture_meV_per_atom": 139}, "structure": {"cell": {"a": 7.955, "b": 8.365, "c": 9.594, "alpha": 86.96, "beta": 89.03, "gamma": 72.52}, "sites": [["C", "2i", 0.0235, 0.2311, 0.06], ["C", "2i", 0.0484, 0.522, 0.3573], ["C", "2i", 0.0921, 0.623, 0.4695], ["C", "2i", 0.1685, 0.0822, 0.0197], ["C", "2i", 0.1918, 0.0382, 0.8816], ["C", "2i", 0.2701, 0.0245, 0.2722], ["C", "2i", 0.279, 0.9811, 0.122], ["C", "2i", 0.3185, 0.8645, 0.6877], ["C", "2i", 0.3199, 0.8943, 0.8411], ["C", "2i", 0.41, 0.839, 0.0834], ["C", "2i", 0.4181, 0.3643, 0.076], ["C", "2i", 0.4324, 0.7925, 0.9449], ["H", "2i", 0.0263, 0.5941, 0.2581], ["H", "2i", 0.0111, 0.2581, 0.5188], ["H", "2i", 0.1317, 0.5991, 0.6839], ["H", "2i", 0.1042, 0.1143, 0.8024], ["H", "2i", 0.1614, 0.5748, 0.0144], ["H", "2i", 0.1546, 0.4059, 0.3435], ["H", "2i", 0.215, 0.6498, 0.4443], ["H", "2i", 0.2252, 0.4195, 0.6021], ["H", "2i", 0.2139, 0.9567, 0.4549], ["H", "2i", 0.3639, 0.1558, 0.5848], ["H", "2i", 0.4766, 0.2591, 0.5122], ["H", "2i", 0.4973, 0.7614, 0.1622], ["H", "2i", 0.5095, 0.385, 0.2587], ["O", "2i", 0.0116, 0.7397, 0.8173], ["O", "2i", 0.0625, 0.6773, 0.0457], ["O", "2i", 0.1935, 0.9357, 0.3533], ["O", "2i", 0.2514, 0.9898, 0.6069], ["O", "2i", 0.3042, 0.4139, 0.9839], ["O", "2i", 0.3389, 0.1254, 0.3132], ["O", "2i", 0.3771, 0.7166, 0.6447], ["O", "2i", 0.4025, 0.2551, 0.5934], ["O", "2i", 0.4111, 0.4499, 0.1856], ["N", "2i", 0.1131, 0.5262, 0.6059]], "relaxed_in": "r²SCAN+rVV10", "before_relaxation": {"source": "a measured one from the Crystallography Open Database", "space_group": "P-1", "cell": {"a": 8.252, "b": 8.481, "c": 9.637, "alpha": 87.12, "beta": 89.53, "gamma": 70.96}, "sites": [["C", "2i", 0.0275, 0.2281, 0.0588], ["C", "2i", 0.0451, 0.5307, 0.3609], ["C", "2i", 0.0751, 0.6289, 0.4758], ["C", "2i", 0.171, 0.0782, 0.0192], ["C", "2i", 0.192, 0.0329, 0.8826], ["C", "2i", 0.2763, 0.0202, 0.2703], ["C", "2i", 0.2836, 0.9786, 0.1202], ["C", "2i", 0.3149, 0.8605, 0.6884], ["C", "2i", 0.3193, 0.8908, 0.8415], ["C", "2i", 0.4137, 0.8383, 0.0807], ["C", "2i", 0.4165, 0.3661, 0.0781], ["C", "2i", 0.434, 0.7909, 0.9439], ["H", "2i", 0.018, 0.599, 0.276], ["H", "2i", 0.0229, 0.2707, 0.5164], ["H", "2i", 0.115, 0.592, 0.677], ["H", "2i", 0.1176, 0.1005, 0.8154], ["H", "2i", 0.1341, 0.6014, 0.0187], ["H", "2i", 0.146, 0.432, 0.352], ["H", "2i", 0.175, 0.6621, 0.4555], ["H", "2i", 0.2, 0.44, 0.605], ["H", "2i", 0.2026, 0.9589, 0.4293], ["H", "2i", 0.365, 0.177, 0.579], ["H", "2i", 0.457, 0.276, 0.521], ["H", "2i", 0.4902, 0.7736, 0.148], ["H", "2i", 0.4961, 0.4062, 0.2342], ["O", "2i", 0.007, 0.7417, 0.8211], ["O", "2i", 0.0572, 0.6816, 0.0467], ["O", "2i", 0.2039, 0.9322, 0.3486], ["O", "2i", 0.2459, 0.9827, 0.6088], ["O", "2i", 0.3032, 0.4134, 0.989], ["O", "2i", 0.3391, 0.1184, 0.3125], ["O", "2i", 0.3756, 0.7129, 0.6469], ["O", "2i", 0.3931, 0.2604, 0.5872], ["O", "2i", 0.4107, 0.451, 0.1857], ["N", "2i", 0.1021, 0.528, 0.6084]]}}, "measured": ["Measured at an unlisted temperature: a = 8.252 Å, b = 8.481 Å, c = 9.637 Å, α = 87.12°, β = 89.53° and γ = 70.96° (Narayanam et al., Acta Crystallographica E, 2013; COD 2237739). The relaxed volume is 4.5% smaller. In the measured cell, the relaxed fractional coordinates put every atom but H within 0.15 Å of its measured place, and every H within 0.34 Å. A measured place of H is often rough, above all where it was found with X-rays, which hardly see H and put it too near the atom that it is bonded to."], "notes_on_the_results": {"notes": ["DFT reaches this structure both by itself and after a learned potential has taken the relaxation's first steps. No distortion of lower symmetry was looked for, except any that an order of spins or orbitals brings, so the crystal may be unstable against one.", "The strongest bonds, judged by their lengths, form separate C₁₀H₅O₈, C₄H₁₂N₂ and H₂O groups, and the shortest contact between those is H–O at 1.52 Å. That joins two of one kind of part, and not parts of different kinds. Between atoms other than H it is O–O at 2.54 Å.", "No moments survive from a start with parallel spins.", "The band gap is direct, at the zone-boundary point k = (0.5, 0.5, 0.5). The valence bands are as high at the zone-boundary point k = (0.5, 0, 0), to within 0.01 eV. Here k is in the reciprocal axes of the conventional cell."]}, "run_times": {"relaxation_and_ground_state": ["The learned potential PET-MAD, first guess at the structure, which DFT may not use (70 atoms): 52 s on 4 vCPUs (AMD EPYC).", "r²SCAN+rVV10 single point, 2 runs (70 atoms, spin-polarised): 26 s (3×3×3 k-mesh) and 40 s (18 k-points) on 16 vCPUs (Intel Xeon).", "r²SCAN+rVV10 relaxation, 3 runs (70 atoms): from 26 s (8 k-points, 13 steps) to 50 s (3×3×3 k-mesh, 13 steps) on 16 vCPUs (Intel Xeon), summing to 1.9 min.", "r²SCAN+rVV10 single point with band energies, 3 runs (70 atoms, 3×3×3 k-mesh): from 22 s (bands at 57 k-points) to 61 s (bands at 94 k-points) on 16 vCPUs (Intel Xeon), summing to 1.9 min.", "Together these used 82 vCPU-minutes."]}}